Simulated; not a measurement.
{"formula": "Lu2Te4O11", "space_group": "C2/c", "property": "relaxed structure and formation energy", "method": {"name": "r²SCAN", "program": "our DFT code", "known_error": "On oxides and halides in our tests, it missed measured formation enthalpies by 0.07 eV per atom and volumes by 1% on average. Its competing phases and elements may have used any of our builds. Put on one zero, their energies agreed within 0.13 meV per atom in nine of ten, but about one magnetic run in fifty ended in another state."}, "notes": ["A learned potential took the relaxation's first steps, and DFT finished it. No distortion of lower symmetry was looked for, except any that an order of spins or orbitals brings, so the crystal may be unstable against one.", "The values with spin–orbit coupling rest on a further run, with no atom moved. All the others leave it out. In our tests on six compounds, our DFT code and VASP differed by 0.01 eV per atom on average in the coupling's effect on the formation energy.", "The hull is built from a list of measured and predicted phases of these elements, in the same method. Most of those were relaxed by a learned potential and then loosely by DFT, which in a few left the potential's cell as it was.", "A label such as Te1 counts that element's sites, in the structure's order.", "The formation energy is relative to hcp Lu (ferromagnetic in r²SCAN, unlike the real metal; the moments lower that metal by about 25 meV per Lu atom), trigonal Te and O₂ molecules.", "Our list of phases has no other structure of this formula, so none was compared.", "The gap in r²SCAN is typically 20 to 30% too narrow, by our tests."], "values": {"formation_energy_eV_per_atom": -1.965, "energy_above_hull_meV_per_atom": 0, "cohesive_energy_eV_per_atom": 4.85, "band_gap_eV": 3.77, "gap_is_direct": false, "least_direct_gap_eV": 3.88, "density_g_per_cm3": 7.16, "volume_Å3_per_atom": 14.13, "magnetic_order": "none", "formation_energy_with_spin_orbit_eV_per_atom": -1.95, "band_gap_with_spin_orbit_eV": 3.73, "least_direct_gap_with_spin_orbit_eV": 3.84, "dimensions_of_bonding": 3, "is_polar": false, "nearest_neighbours_Å": {"Te–O": 1.84, "Lu–O": 2.2}, "neighbours": {"Lu": "8 O at 2.20 to 2.49 Å", "Te1": "4 O (3 at 1.84 to 2.02 and 1 at 2.29 Å)", "Te2": "3 O (1 at 1.87, 1 at 1.88 and 1 at 1.91 Å) [TeO₃ trigonal pyramid]", "O1": "2 Te at 2.02 Å (142° apart)", "O2 and O5": "1 Te at 1.88 to 1.91 Å and 2 Lu at 2.25 to 2.49 Å", "O3": "1 Te at 1.87 Å and 2 Lu at 2.20 and 2.47 Å", "O4": "1 Te at 1.84 Å and 1 Lu at 2.23 Å", "O6": "2 Te at 1.91 and 2.29 Å and 1 Lu at 2.40 Å"}, "shortest_distances_of_other_pairs_Å": {"Lu–Lu": 3.7}, "lowest_mixture_of_other_formulas": [{"formula": "Lu2Te5O13", "space_group": "P-1", "share_of_atoms": 0.915, "formation_energy_eV_per_atom": -1.835, "structure_is_from": "the Materials Project"}, {"formula": "Lu6TeO12", "space_group": "R-3", "share_of_atoms": 0.083, "formation_energy_eV_per_atom": -3.371, "structure_is_from": "the Materials Project"}, {"formula": "Te", "share_of_atoms": 0.002}], "energy_above_that_mixture_meV_per_atom": -6}, "measured": ["Measured at an unlisted temperature: a = 12.295 Å, b = 5.060 Å, c = 15.913 Å and β = 106.20° (Höss et al., Acta Crystallographica E, 2005; COD 2206023). The relaxed volume is 1.1% larger. In the measured cell, the relaxed fractional coordinates put every atom within 0.08 Å of its measured place.", "Measured: volume 13.98 Å³/atom (293 K, diffraction)."], "structure": {"cell": {"a": 12.286, "b": 5.072, "c": 16.015, "beta": 105.7}, "sites": [["Lu", "8f", 0.119, 0.2495, 0.0362], ["Te", "8f", 0.1219, 0.219, 0.6974], ["Te", "8f", 0.1275, 0.219, 0.375], ["O", "4e", 0, 0.6515, 0.25], ["O", "8f", 0.0237, 0.0765, 0.5938], ["O", "8f", 0.0698, 0.3953, 0.4563], ["O", "8f", 0.1467, 0.4417, 0.1653], ["O", "8f", 0.2077, 0.0478, 0.9477], ["O", "8f", 0.2462, 0.0619, 0.6256]], "relaxed_in": "r²SCAN", "before_relaxation": {"source": "a measured one from the Crystallography Open Database", "space_group": "C2/c", "cell": {"a": 12.295, "b": 5.06, "c": 15.913, "beta": 106.2}, "sites": [["Lu", "8f", 0.1195, 0.2484, 0.0365], ["Te", "8f", 0.1224, 0.2232, 0.6994], ["Te", "8f", 0.1268, 0.2225, 0.3738], ["O", "4e", 0, 0.637, 0.25], ["O", "8f", 0.0241, 0.0809, 0.5941], ["O", "8f", 0.07, 0.3966, 0.4563], ["O", "8f", 0.1478, 0.439, 0.1664], ["O", "8f", 0.2058, 0.0491, 0.9468], ["O", "8f", 0.2494, 0.0593, 0.6292]]}}, "notes_on_the_results": {"notes": ["Through its 8 O, Lu shares edges with 3 Lu and 1 Te, and corners with 7 Te. Through its 4 O, Te1 shares an edge with 1 Lu, and corners with 2 Lu and 2 Te (Te–O–Te 117 to 142°). Through its 3 O, Te2 shares corners with 5 Lu and 1 Te (Te–O–Te 117°).", "The relaxed crystal is itself among the listed phases, one from the Materials Project, and the Materials Project or the COD lists a sample in its space group.", "No moments survive from a start with parallel spins.", "The band gap is indirect, from Γ to a point near k = (1, 0.4, 0). The least direct gap lies at a point near k = (1, 0.4, 0). Here k is in the reciprocal axes of the conventional cell."]}, "run_times": {"relaxation_and_ground_state": ["The learned potential PET-MAD, first guess at the structure, which DFT may not use (34 atoms): 15 s on 4 vCPUs (Intel Xeon).", "Our DFT code, r²SCAN single point, 3 runs (34 atoms): from 18 s (15 k-points) to 4.3 min (108 k-points) on 4 vCPUs, summing to 5.0 min.", "Our DFT code, r²SCAN relaxation (34 atoms, 25 k-points, 10 steps): 14 s on 16 vCPUs (AMD EPYC).", "Our DFT code, r²SCAN single point with band energies (34 atoms, 25 k-points, bands at 48 k-points): 17 s on 16 vCPUs (AMD EPYC).", "Our DFT code, r²SCAN single point with band energies (34 atoms, 25 k-points, bands at 54 k-points): 55 s on 4 vCPUs (Intel Xeon 6975P-C).", "Our DFT code, r²SCAN+SOC single point with band energies (34 atoms, 15 k-points, bands at 12 k-points): 28 s on 16 vCPUs (AMD EPYC).", "Together these used 40 vCPU-minutes."]}}